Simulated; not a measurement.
{"formula": "Hf2(AsO4)2(SO4)", "space_group": "Cc", "property": "surface energy and band edges", "of": {"face": "(0 1 0)", "termination": "half a plane of Hf, with O at 0.39 Å, 3 O at 0.63 Å, 2 O at 0.96 Å, 2 O at 1.11 Å, AsS at 1.27 Å, 3 O at 1.62 Å and O at 1.84 Å beneath it as cut"}, "method": {"name": "r²SCAN on a slab, with HSE06 for the band edges that are marked so", "program": "dft", "known_error": "In our tests on ten faces, ionisation energies were on average 0.4 eV off in HSE06 and 0.8 in r²SCAN, and up to 1.1 and 1.7 too low (MgO), and seven faces' affinities 0.3 and 0.4 eV off on average, and up to 0.9 and 1.2; the surface energy is untested."}, "notes": ["The band edges are the crystal's own, and leave out the face's states in the gap.", "The cut leaves half of one plane on each side, and a face that ends in a whole plane can have very different values.", "The cut breaks 9.8 Hf–O (2.01 to 2.23 Å) bonds per nm², for the two new faces together.", "The slab is bare and stoichiometric. A learned potential (PET-OMat) chose its cut and starting positions, from which r²SCAN relaxed it, with its middle held. A reconstruction may have been missed.", "The values leave out spin–orbit coupling.", "The remaining notes are on the crystal's structure and ground state.", "The gap in r²SCAN is typically 20 to 30% too narrow, by our tests."], "caution": "Some of these results are doubtful; see the notes after them.", "structure": {"cell": {"a": 15.705, "b": 9.029, "c": 9.437, "beta": 124.31}, "sites": [["Hf", "4a", 0, 0.2501, 0], ["Hf", "4a", 0.2172, 0.2498, 0.6451], ["As", "4a", 0.1126, 0.037, 0.8248], ["As", "4a", 0.4696, 0.1077, 0.8232], ["S", "4a", 0.248, 0.3883, 0.3173], ["O", "4a", 0.039, 0.0668, 0.1501], ["O", "4a", 0.0359, 0.1429, 0.8518], ["O", "4a", 0.0721, 0.3274, 0.5059], ["O", "4a", 0.1608, 0.3192, 0.1597], ["O", "4a", 0.1929, 0.1435, 0.8051], ["O", "4a", 0.1862, 0.072, 0.4962], ["O", "4a", 0.2365, 0.3737, 0.4604], ["O", "4a", 0.2557, 0.4541, 0.7874], ["O", "4a", 0.3435, 0.3135, 0.3593], ["O", "4a", 0.369, 0.2072, 0.7838], ["O", "4a", 0.4558, 0.0724, 0.3436], ["O", "4a", 0.4836, 0.1273, 0.6616]], "relaxed_in": "r²SCAN", "starting_structure": "a guess, made by putting other elements into another crystal's structure, and relaxing or resizing it with learned potentials", "slab": {"atoms": 170, "thickness_A": 22.6, "surface_cell": {"a": 9.44, "b": 12.99, "gamma": 87.4}}}, "values": {"surface_energy_J_per_m2": 1.13, "ionisation_energy_eV": 8.43, "electron_affinity_eV": 2.79, "ionisation_energy_hse06_eV": 9.3, "electron_affinity_hse06_eV": 2.43, "gap_at_face_eV": 3.4, "filled_surface_states_above_valence_top_eV": 1.09, "empty_surface_states_below_conduction_bottom_eV": 1.14, "tensile_surface_stress_averaged_over_directions_N_per_m": 0.2, "outer_atoms_move_out_from_slab_middle_A": {"Hf": {"least": -1.55, "greatest": -0.97}}}, "ground_state": {"method": "r²SCAN", "program": "dft", "energy_above_hull_meV_per_atom": 0, "magnetic_order": "none"}, "notes_on_the_results": {"notes": ["Relaxing moves O atoms by up to 2.4 Å, so the values are of a face that has rearranged, and may no longer end as it was cut.", "Another cut of this face, which the learned potential puts about as low or lower, wasn't calculated to the end or failed a check."]}, "run_times": {"this_property": ["The learned potential PET-OMat, first guess at the structure, which DFT may not use (34 atoms): 16 s on 4 vCPUs (Intel Xeon).", "The learned potential PET-OMat, screening and relaxations of candidate slabs, 7 runs: from 2.4 min (at most 128 atoms, 1 face) to 17 min (at most 128 atoms, 13 faces) on 16 vCPUs, summing to 46 min.", "r²SCAN single point, 22 runs: from 20 s (34 atoms, 36 k-points) to 21 min (170 atoms, 24 k-points, cell with vacuum) on 16 vCPUs, summing to 90 min.", "r²SCAN relaxation in a fixed cell, 4 runs (4 k-points, cell with vacuum): from 3.0 min (102 atoms, 11 steps) to 13 min (170 atoms, 15 steps) on 16 vCPUs (Intel Xeon), summing to 25 min.", "r²SCAN single point with band energies, 2 runs (170 atoms, 6 k-points, bands at 14 k-points, cell with vacuum): 9.7 to 11 min each on 16 vCPUs (Intel Xeon).", "r²SCAN single point with band energies, 2 runs (34 atoms, bands at 1 k-point): 36 s (2×2×2 k-mesh) and 56 s (16 k-points) on 4 vCPUs (Intel Xeon).", "HSE06 single point with band energies (34 atoms, 2×2×2 k-mesh, bands at 2 k-points): 39 s on 16 vCPUs (AMD EPYC).", "HSE06 single point (102 atoms, 2 k-points, cell with vacuum): 3.6 min on 16 vCPUs (Intel Xeon).", "Together these used 50 vCPU-hours.", "These runs were for 7 cuts of its faces together."]}}